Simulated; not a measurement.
{"subject": "A step of wet etching: the Si–Si bond of Si(SiH₃)₂(OH)–SiH₃, attacked in water by water, with 6 further water molecules", "context": "The cluster is a free molecule that stands for one site of silicon, with no lattice to hold it. The etchant is met in rinses and every aqueous bath. Clusters and etchants are crossed systematically, so this needn't be a workable etch, and one step's rate isn't a film's etch rate.", "cluster_smiles": "O[Si:1]([SiH3])([SiH3])[SiH3:2]", "etchant_smiles": "[OH2:3]", "numbered_atoms": "1 is the centre, 2 leaves it, and 3 or an atom like it attacks. Protons on N, O, S and halogens are free to move, so the names are of the starting forms.", "total_charge": 0, "method": {"search": "A learned potential (OrbMol-v2), with a correction for the solvent that we fitted to DFT, searched at random for the complexes, intermediates and saddles, with protons passing directly or by way of the other molecules. It kept only paths on which the named etchant breaks the named bond, though a water may bind the centre too, and which leave the cluster's other bonds whole. So an attack by another of the molecules, on another bond or on a capping group may be faster. Most of that search ran on a quicker network that we taught to copy the potential, which then refined the lowest. All structures are closed shells, so no path by way of radicals, or of the solid's own electrons and holes, was searched.", "structures_and_vibrations": "B3LYP-D4 in PySCF, in a C-PCM continuum of water with SMD's radii (but at least 2 Å for metals), then converged the lowest candidates, followed each saddle downhill to both its ends by relaxations in short steps, and gave the vibrations, by differences of its forces. Its basis is def2-SVP on H to F, and def2-TZVP on heavier atoms without the main groups' f functions, with diffuse functions on N, chalcogens and halogens. Every structure, vibration and energy here is from DFT or beyond. ", "energies": "Final energies are single points by PySCF, in the def2-TZVPD basis with density fitting, in SMD's continuum of water at 25 °C, with SMD18's radii for Br and I and at least 2 Å for each metal. Elements past Kr have def2's scalar-relativistic core potentials, and there is no other relativity, no spin–orbit coupling and no counterpoise correction. The second continuum is C-PCM, with 1.2 times the van der Waals radii (1.32 Å for H, and at least 2.4 Å for metals) and no surface tensions. The values in a vacuum are on the same structures. There most ions with two or more negative charges don't bind their last electrons, which only the basis holds in. CCSD(T) is a composite estimate of its basis limit in a vacuum, with ωB97M-V's solvation energy added: Hartree–Fock in quadruple zeta, MP2's correlation extrapolated from triple and quadruple zeta (both by PySCF), and Psi4's DLPNO-CCSD(T) less its local MP2 in triple zeta, with its normal cut-offs, but for a tight one on pairs and looser ones on triples. The bases are jun-cc-pV(n+d)Z for H, B to F and Al to Cl, cc-pwCVnZ for the d block, and aug-cc-pwCVnZ less its highest diffuse shell for the heavier p block, with core potentials from Cu on. The d block's outer cores and the heavier p block's d shells are correlated, and other cores are frozen. On 14 small reactions of ours, the local approximation was 0.014 eV (0.6% of their mean size) from canonical CCSD(T) on average, and at most 0.04 eV (3%), and bound every complex a little too weakly.", "charges_and_bond_orders": "Charges, Wiberg's bond orders (both in intrinsic atomic orbitals) and frontier levels are ωB97M-V's in SMD. Atoms are numbered by their lines in that point's own structure, and angles are in degrees.", "free_energies": "A free energy adds to each method's energy the zero-point and thermal terms of a rigid rotor and harmonic oscillator, with Grimme's free-rotor entropy for soft modes, at 1 mol/L. Each state is the lowest arrangement that was found for it, with no symmetry number or entropy of conformers, so values are for one bond. Changes of conformer and of hydrogen bonds, the moves of protons away from an intermediate's centre or within the reactants' and products' complexes, and a metal's uptake of water are all taken to be fast.", "barriers_and_rates": "The barrier is the largest rise in free energy along the path, from the separate reactants, their complex, or any intermediate that is reached before that rise's top. B3LYP-D4, with estimated thermal terms, judges which minima off the path are so reached. But where such a minimum seemed deep enough to raise the barrier, and its way in lay within about 30 kJ/mol of that top, ωB97M-V at 25 °C settles it for all methods. Every method's barrier is along the path that is lowest by ωB97M-V, which needn't be its own lowest. Rates are Eyring's, with no tunnelling or recrossing. The continuum is that of pure water at 25 °C at every temperature, which is a rough stand-in for a hot or concentrated bath, and its own entropy is counted in the energy. Bringing molecules together costs a gas's entropy here, so a barrier from the separate reactants probably grows too fast with temperature, by roughly 15 kJ/mol in 100 K, and these rates give no reliable activation energy."}, "known_errors": "These calculations missed their check against measurements, in every method. On 31 measured rates of molecules in water, ωB97M-V's barriers are 13 kJ/mol (17%) off on average, which is over a hundredfold in rate. It orders 49 of 53 clearly different pairs of molecules' rates rightly, but its differences are about as far off as the measured ones are large. Against 19 etch rates of Si, Ge and their compounds, each taken as one site's barrier, it's 27 kJ/mol (30%) off, and orders only 16 of 21 clear pairs rightly, so it doesn't predict selectivities. Its 22 activation energies are 30 kJ/mol (51%) too low on average. No molecule tested an oxidation, fluoride's attack on Si, or any bond of Si or Ge but Si–O, and nothing tested HfO₂, ZrO₂, a low-k film or any III–V compound but AlN. For Si–Si and Si–H bonds, ωB97M-V's barriers are 4 kJ/mol (5%) off on average against five etch rates of silicon, in baths with no oxidant. In our own tests, three new searches in place of the one, with an earlier and less thorough way of following them up, moved 102 barriers by 4 kJ/mol (6%) on average, 13 of them by over 10, and by at most 26. Converging and vibrating the structures again in a triple-zeta basis on every atom moved 21 smaller cases' barriers by 1.2 kJ/mol (1.4%) on average, and by at most 4. The forces leave out the grid's response. Adding it, on a finer grid, moved 34 structures' free energies by 0.3 kJ/mol on average (0.4% of a typical barrier), and by at most 3.", "separate_reactants": {"about": "The zero of every level is the cluster alone at 1 mol/L, and the etchant together with its waters at 7.9 mol/L, which is pure water's 55.3 shared among such clusters, each in the continuum.", "cluster": {"centre": "Si2", "centre's_charge": 0.52, "centre's_neighbours": [{"atoms": "Si2–Si5", "group": "SiH₃, which leaves", "length_ang": 2.355, "bond_order": 0.95, "charge": 0.36}, {"atoms": "Si2–O1", "group": "OH", "length_ang": 1.682, "bond_order": 0.74, "charge": -0.9, "hydrogen_bonds_accepted": 0, "angle_from_the_leaving_atom": 111}, {"atoms": "Si2–Si3", "group": "SiH₃", "length_ang": 2.348, "bond_order": 0.97, "charge": 0.39, "angle_from_the_leaving_atom": 110}, {"atoms": "Si2–Si4", "group": "SiH₃", "length_ang": 2.355, "bond_order": 0.95, "charge": 0.36, "angle_from_the_leaving_atom": 109}], "highest_filled_eV": -9.275, "lowest_empty_eV": 0.667}, "etchant_with_its_waters": {"molecules": "7 H₂O", "highest_filled_eV": -11.264}}, "mechanism": "associative: the centre takes a new group, and the bond breaks afterwards", "lowest_path_found": [{"point": "the reactants' complex", "molecules": "Si₄H₁₀O + 7 H₂O", "free_energy_at_25_C_kJ_per_mol": {"ωB97M-V": 13.8, "PBE0-D3(BJ)": 8.6, "r²SCAN-D4": 7.2, "LC-ωPBE-D3(BJ)": 15.6, "ωB97M-V in C-PCM": 12.2}, "energy_without_thermal_terms_by_ωB97M-V_kJ_per_mol": -44.3, "centre": "Si2", "centre's_charge": 0.49, "centre's_neighbours": [{"atoms": "Si2–Si5", "group": "SiH₃, which leaves", "length_ang": 2.348, "bond_order": 0.97, "charge": 0.39}, {"atoms": "Si2–O1", "group": "OH", "length_ang": 1.676, "bond_order": 0.73, "charge": -0.86, "hydrogen_bonds_accepted": 2, "angle_from_the_leaving_atom": 106}, {"atoms": "Si2–Si3", "group": "SiH₃", "length_ang": 2.354, "bond_order": 0.96, "charge": 0.37, "angle_from_the_leaving_atom": 110}, {"atoms": "Si2–Si4", "group": "SiH₃", "length_ang": 2.354, "bond_order": 0.96, "charge": 0.36, "angle_from_the_leaving_atom": 110}]}, {"point": "saddle 1", "what": "Between the two ends of its descents, Si2–O7 forms, H23 moves from O9 to O6 and H29 moves from O7 to O9.", "unstable_mode_per_cm": "610i", "that_mode_mostly_changes": ["O9–H23", "O6–H23"], "free_energy_at_25_C_kJ_per_mol": {"ωB97M-V": 92.7, "PBE0-D3(BJ)": 84.5, "r²SCAN-D4": 80.0, "LC-ωPBE-D3(BJ)": 102.6, "ωB97M-V in C-PCM": 97.7}, "energy_without_thermal_terms_by_ωB97M-V_kJ_per_mol": 33.8, "centre": "Si2", "centre's_charge": 0.87, "centre's_neighbours": [{"atoms": "Si2–Si5", "group": "SiH₃, which leaves", "length_ang": 2.859, "bond_order": 0.46, "charge": -0.06}, {"atoms": "Si2–O1", "group": "OH", "length_ang": 1.729, "bond_order": 0.63, "charge": -0.83, "hydrogen_bonds_accepted": 2, "angle_from_the_leaving_atom": 83}, {"atoms": "Si2–Si3", "group": "SiH₃", "length_ang": 2.331, "bond_order": 0.95, "charge": 0.34, "angle_from_the_leaving_atom": 81}, {"atoms": "Si2–Si4", "group": "SiH₃", "length_ang": 2.334, "bond_order": 0.94, "charge": 0.32, "angle_from_the_leaving_atom": 81}, {"atoms": "Si2–O7", "group": "OH", "length_ang": 1.737, "bond_order": 0.58, "charge": -0.9, "hydrogen_bonds_accepted": 1, "angle_from_the_leaving_atom": 176}], "other_changing_bonds": [{"atoms": "O6–H23", "length_ang": 1.191, "bond_order": 0.44}, {"atoms": "O7–H29", "length_ang": 1.614, "bond_order": 0.15}, {"atoms": "O9–H23", "length_ang": 1.234, "bond_order": 0.4}], "other_imaginary_modes_counted_as_real_per_cm": ["30i"]}, {"point": "intermediate 1", "what": "an adduct", "molecules": "Si₄H₁₁O₂⁻ + H₃O⁺ + 5 H₂O", "free_energy_at_25_C_kJ_per_mol": {"ωB97M-V": 90.5, "PBE0-D3(BJ)": 81.4, "r²SCAN-D4": 74.5, "LC-ωPBE-D3(BJ)": 95.0, "ωB97M-V in C-PCM": 97.0}, "energy_without_thermal_terms_by_ωB97M-V_kJ_per_mol": 22.4, "centre": "Si2", "centre's_charge": 0.71, "centre's_neighbours": [{"atoms": "Si2–Si5", "group": "SiH₃, which leaves", "length_ang": 2.501, "bond_order": 0.78, "charge": 0.14}, {"atoms": "Si2–O1", "group": "OH", "length_ang": 1.734, "bond_order": 0.63, "charge": -0.83, "hydrogen_bonds_accepted": 2, "angle_from_the_leaving_atom": 92}, {"atoms": "Si2–Si3", "group": "SiH₃", "length_ang": 2.359, "bond_order": 0.93, "charge": 0.32, "angle_from_the_leaving_atom": 91}, {"atoms": "Si2–Si4", "group": "SiH₃", "length_ang": 2.358, "bond_order": 0.93, "charge": 0.31, "angle_from_the_leaving_atom": 90}, {"atoms": "Si2–O7", "group": "OH", "length_ang": 1.883, "bond_order": 0.4, "charge": -0.83, "hydrogen_bonds_accepted": 2, "angle_from_the_leaving_atom": 176}]}, {"point": "saddle 2", "what": "Between the two ends of its descents, Si2–Si5 goes from 2.88 to 2.92 Å and H35 moves from O7 to O12.", "unstable_mode_per_cm": "545i", "that_mode_mostly_changes": ["O12–H35", "O7–H35"], "free_energy_at_25_C_kJ_per_mol": {"ωB97M-V": 95.4, "PBE0-D3(BJ)": 87.7, "r²SCAN-D4": 84.4, "LC-ωPBE-D3(BJ)": 104.3, "ωB97M-V in C-PCM": 102.9}, "energy_without_thermal_terms_by_ωB97M-V_kJ_per_mol": 38.2, "centre": "Si2", "centre's_charge": 0.89, "centre's_neighbours": [{"atoms": "Si2–Si5", "group": "SiH₃, which leaves", "length_ang": 2.903, "bond_order": 0.42, "charge": -0.08}, {"atoms": "Si2–O1", "group": "OH", "length_ang": 1.728, "bond_order": 0.63, "charge": -0.83, "hydrogen_bonds_accepted": 2, "angle_from_the_leaving_atom": 82}, {"atoms": "Si2–Si3", "group": "SiH₃", "length_ang": 2.33, "bond_order": 0.95, "charge": 0.33, "angle_from_the_leaving_atom": 80}, {"atoms": "Si2–Si4", "group": "SiH₃", "length_ang": 2.333, "bond_order": 0.94, "charge": 0.32, "angle_from_the_leaving_atom": 80}, {"atoms": "Si2–O11", "group": "OH", "length_ang": 1.724, "bond_order": 0.6, "charge": -0.9, "hydrogen_bonds_accepted": 1, "angle_from_the_leaving_atom": 176}], "other_changing_bonds": [{"atoms": "O7–H35", "length_ang": 1.194, "bond_order": 0.44}, {"atoms": "O12–H35", "length_ang": 1.231, "bond_order": 0.4}]}, {"point": "intermediate 2", "what": "an intermediate with the bond broken and a new group on the centre", "molecules": "Si₃H₈O₂ + SiH₃⁻ + H₃O⁺ + 5 H₂O", "free_energy_at_25_C_kJ_per_mol": {"ωB97M-V": 84.4, "PBE0-D3(BJ)": 78.6, "r²SCAN-D4": 71.7, "LC-ωPBE-D3(BJ)": 97.5, "ωB97M-V in C-PCM": 90.8}, "energy_without_thermal_terms_by_ωB97M-V_kJ_per_mol": 25.5, "centre": "Si2", "centre's_charge": 1.03, "centre's_neighbours": [{"atoms": "Si2–Si5", "group": "SiH₃, which leaves", "length_ang": 4.206, "bond_order": 0, "charge": -0.25}, {"atoms": "Si2–O1", "group": "OH", "length_ang": 1.664, "bond_order": 0.75, "charge": -0.88, "hydrogen_bonds_accepted": 1, "angle_from_the_leaving_atom": 46}, {"atoms": "Si2–Si3", "group": "SiH₃", "length_ang": 2.354, "bond_order": 0.94, "charge": 0.33, "angle_from_the_leaving_atom": 67}, {"atoms": "Si2–Si4", "group": "SiH₃", "length_ang": 2.352, "bond_order": 0.94, "charge": 0.34, "angle_from_the_leaving_atom": 133}, {"atoms": "Si2–O7", "group": "OH", "length_ang": 1.666, "bond_order": 0.74, "charge": -0.88, "hydrogen_bonds_accepted": 1, "angle_from_the_leaving_atom": 116}]}, {"point": "saddle 3", "what": "Between the two ends of its descents, H25 moves from O1 to Si5.", "unstable_mode_per_cm": "958i", "that_mode_mostly_changes": ["O1–H25", "Si5–H25"], "free_energy_at_25_C_kJ_per_mol": {"ωB97M-V": 84.2, "PBE0-D3(BJ)": 75.7, "r²SCAN-D4": 63.8, "LC-ωPBE-D3(BJ)": 95.3, "ωB97M-V in C-PCM": 90.6}, "energy_without_thermal_terms_by_ωB97M-V_kJ_per_mol": 37.8, "note": "By ωB97M-V, with the thermal terms, it lies under a neighbouring minimum, and so is no barrier from that side.", "centre": "Si2", "centre's_charge": 1.05, "centre's_neighbours": [{"atoms": "Si2–Si5", "group": "SiH₃, which leaves", "length_ang": 4.058, "bond_order": 0, "charge": -0.04}, {"atoms": "Si2–O1", "group": "OH", "length_ang": 1.639, "bond_order": 0.82, "charge": -0.95, "hydrogen_bonds_accepted": 1, "angle_from_the_leaving_atom": 43}, {"atoms": "Si2–Si3", "group": "SiH₃", "length_ang": 2.359, "bond_order": 0.93, "charge": 0.31, "angle_from_the_leaving_atom": 69}, {"atoms": "Si2–Si4", "group": "SiH₃", "length_ang": 2.356, "bond_order": 0.92, "charge": 0.31, "angle_from_the_leaving_atom": 135}, {"atoms": "Si2–O7", "group": "OH", "length_ang": 1.675, "bond_order": 0.72, "charge": -0.89, "hydrogen_bonds_accepted": 1, "angle_from_the_leaving_atom": 115}], "other_changing_bonds": [{"atoms": "O1–H25", "length_ang": 1.184, "bond_order": 0.44}, {"atoms": "Si5–H25", "length_ang": 1.891, "bond_order": 0.48}]}, {"point": "the products' complex", "molecules": "Si₃H₈O₂ + SiH₄ + 6 H₂O", "free_energy_at_25_C_kJ_per_mol": {"ωB97M-V": -75.2, "PBE0-D3(BJ)": -55.6, "r²SCAN-D4": -69.1, "LC-ωPBE-D3(BJ)": -62.0, "ωB97M-V in C-PCM": -76.8}, "energy_without_thermal_terms_by_ωB97M-V_kJ_per_mol": -129.2, "centre": "Si2", "centre's_charge": 1.04, "centre's_neighbours": [{"atoms": "Si2–Si5", "group": "SiH₄, which leaves", "length_ang": 4.147, "bond_order": 0, "charge": 0.57}, {"atoms": "Si2–O1", "group": "OH", "length_ang": 1.66, "bond_order": 0.75, "charge": -0.88, "hydrogen_bonds_accepted": 1}, {"atoms": "Si2–Si3", "group": "SiH₃", "length_ang": 2.354, "bond_order": 0.94, "charge": 0.34}, {"atoms": "Si2–Si4", "group": "SiH₃", "length_ang": 2.356, "bond_order": 0.94, "charge": 0.33}, {"atoms": "Si2–O11", "group": "OH", "length_ang": 1.664, "bond_order": 0.76, "charge": -0.89, "hydrogen_bonds_accepted": 1}]}], "barrier": {"at_25_C_kJ_per_mol": {"ωB97M-V": 95.4, "PBE0-D3(BJ)": 87.7, "r²SCAN-D4": 84.4, "LC-ωPBE-D3(BJ)": 104.3, "ωB97M-V in C-PCM": 102.9}, "range_over_the_methods_kJ_per_mol": 19.9, "that_range_as_percent_of_ωB97M-V's_barrier": 21, "by_ωB97M-V_it_runs": "from the separate reactants to saddle 2", "its_parts_by_ωB97M-V_kJ_per_mol": {"energy_in_a_vacuum": 69.3, "the_continuum": -31.1, "zero_point_energy": 1.8, "thermal_enthalpy": -5.1, "minus_T_times_entropy": 60.4}, "the_same_rise_by_the_structures'_B3LYP-D4_kJ_per_mol": 101.6}, "rates": [{"celsius": 25, "barrier_by_ωB97M-V_kJ_per_mol": 95.4, "log10_of_the_rate_per_second_in_pure_water": {"ωB97M-V": -3.9, "PBE0-D3(BJ)": -2.6, "r²SCAN-D4": -2.0, "LC-ωPBE-D3(BJ)": -5.5, "ωB97M-V in C-PCM": -5.2}}, {"celsius": 80, "barrier_by_ωB97M-V_kJ_per_mol": 106.7, "log10_of_the_rate_per_second_in_pure_water": {"ωB97M-V": -2.9, "PBE0-D3(BJ)": -1.8, "r²SCAN-D4": -1.3, "LC-ωPBE-D3(BJ)": -4.2, "ωB97M-V in C-PCM": -4.0}}, {"celsius": 160, "barrier_by_ωB97M-V_kJ_per_mol": 123.4, "log10_of_the_rate_per_second_in_pure_water": {"ωB97M-V": -1.9, "PBE0-D3(BJ)": -1.0, "r²SCAN-D4": -0.6, "LC-ωPBE-D3(BJ)": -3.0, "ωB97M-V in C-PCM": -2.8}}], "another_path": {"mechanism": "associative: the centre takes a new group, and the bond breaks afterwards", "points": ["the reactants' complex", "saddle 1", "intermediate 1", {"point": "saddle 4", "what": "Between the two ends of its descents, Si2–Si5 breaks, H13 moves from O6 to O1 and H25 moves from O1 to Si5.", "unstable_mode_per_cm": "37i", "that_mode_mostly_changes": ["Si2–Si5", "Si5–H25"], "free_energy_at_25_C_kJ_per_mol": {"ωB97M-V": 102.7, "PBE0-D3(BJ)": 100.6, "r²SCAN-D4": 97.7, "LC-ωPBE-D3(BJ)": 117.4, "ωB97M-V in C-PCM": 111.6}, "energy_without_thermal_terms_by_ωB97M-V_kJ_per_mol": 37.7, "centre": "Si2", "centre's_charge": 0.99, "centre's_neighbours": [{"atoms": "Si2–Si5", "group": "SiH₃, which leaves", "length_ang": 3.507, "bond_order": 0.12, "charge": -0.27}, {"atoms": "Si2–O1", "group": "OH", "length_ang": 1.704, "bond_order": 0.64, "charge": -0.85, "hydrogen_bonds_accepted": 2, "angle_from_the_leaving_atom": 70}, {"atoms": "Si2–Si3", "group": "SiH₃", "length_ang": 2.349, "bond_order": 0.95, "charge": 0.35, "angle_from_the_leaving_atom": 77}, {"atoms": "Si2–Si4", "group": "SiH₃", "length_ang": 2.351, "bond_order": 0.94, "charge": 0.33, "angle_from_the_leaving_atom": 74}, {"atoms": "Si2–O7", "group": "OH", "length_ang": 1.672, "bond_order": 0.74, "charge": -0.88, "hydrogen_bonds_accepted": 1, "angle_from_the_leaving_atom": 172}], "other_changing_bonds": [{"atoms": "Si5–H25", "length_ang": 2.456, "bond_order": 0.1}]}, "the products' complex"], "barrier_at_25_C_kJ_per_mol": {"ωB97M-V": 102.7, "PBE0-D3(BJ)": 100.6, "r²SCAN-D4": 97.7, "LC-ωPBE-D3(BJ)": 117.4, "ωB97M-V in C-PCM": 111.6}}, "net_reaction": {"about": "That bond's reaction with the neutral reagent, between separate molecules in the continuum with no explicit water, each at 1 mol/L but for water, which is pure. Against eight measured equilibria, ωB97M-V's net reactions are 28 kJ/mol (109%) too favourable for the four in which HF replaces a borate's OH, and 6 (47%) off on average for the rest.", "smiles": "O + O[Si]([SiH3])([SiH3])[SiH3] >> O[Si](O)([SiH3])[SiH3] + [SiH4]", "free_energy_at_25_C_kJ_per_mol": {"ωB97M-V": -99.7, "PBE0-D3(BJ)": -76.8, "r²SCAN-D4": -91.1, "LC-ωPBE-D3(BJ)": -84.8, "CCSD(T)": -93.1, "ωB97M-V in C-PCM": -104.0}, "energy_without_thermal_terms_by_ωB97M-V_kJ_per_mol": -84.3}, "other_saddles_or_held_points": {"about": "These are the structures' own B3LYP-D4 energies, with no thermal terms, above the reactants' complex. None is on the paths above.", "list": [{"between": ["the reactants' complex", "an adduct"], "is_a_saddle": true, "energy_kJ_per_mol": 96.6, "changing_bonds_ang": ["Si–O 1.95"]}, {"between": ["intermediate 1", "an adduct"], "is_a_saddle": true, "energy_kJ_per_mol": 98.7, "changing_bonds_ang": ["O–H 1.20", "O–H 1.22"]}, {"between": ["intermediate 2", "an adduct"], "is_a_saddle": true, "energy_kJ_per_mol": 105.2, "changing_bonds_ang": ["O–H 1.17", "Si–Si 2.57", "O–H 1.25"]}]}, "starts_in_the_search": 10348, "series": ["Si–SiH₃, with OH or SiH₃ on the centre, in which what changes is the number of SiH₃ groups on the centre", "Si(OH)–SiH₃, with SiH₃ or GeH₃ on the centre, in which what changes is the number of GeH₃ groups on the centre", "M(OH) with three M′H₃ groups, one of which leaves, in which what changes is the elements M and M′", "Si(SiH₃)(OH)R–SiH₃, in which what changes is the group R on the centre", "Si(SiH₃)₂(OH)–SiH₃ with each etchant"], "structures_ang": {"the separate cluster": ["O 1.769 0.957 -0.796", "Si 0.400 0.199 -0.180", "Si 0.738 -2.098 -0.523", "Si 0.139 0.630 2.121", "Si -1.545 0.896 -1.312", "H 1.812 1.925 -0.749", "H 1.955 -2.570 0.191", "H -0.440 -2.839 0.001", "H 0.890 -2.403 -1.970", "H 1.317 0.153 2.893", "H -0.026 2.088 2.373", "H -1.073 -0.075 2.619", "H -1.761 2.358 -1.143", "H -2.724 0.178 -0.758", "H -1.449 0.602 -2.767"], "the reactants' complex": ["O 0.114 0.113 -0.719", "Si 0.347 0.306 -2.368", "Si 2.496 -0.435 -2.976", "Si -1.286 -0.894 -3.566", "Si 0.132 2.607 -2.782", "O 1.419 1.440 1.370", "O -0.516 -0.836 3.928", "O 0.343 -2.191 0.514", "O -0.848 1.704 2.987", "O 1.888 -1.003 2.495", "O -2.196 0.733 0.733", "O -2.084 -1.775 1.805", "H 0.219 -0.804 -0.310", "H 2.658 -1.885 -2.682", "H 3.541 0.312 -2.226", "H 2.714 -0.223 -4.432", "H -1.073 -0.718 -5.028", "H -2.652 -0.413 -3.225", "H -1.211 -2.346 -3.249", "H -1.201 3.097 -2.341", "H 1.180 3.374 -2.056", "H 0.278 2.865 -4.239", "H 0.992 1.072 0.565", "H 0.662 1.679 1.950", "H 0.378 -0.975 3.544", "H -2.914 -2.274 1.788", "H 0.970 -1.915 1.221", "H -0.535 -2.207 0.958", "H -1.082 2.363 3.657", "H -0.760 0.836 3.463", "H 2.801 -1.162 2.776", "H 1.864 -0.086 2.114", "H -1.821 1.197 1.513", "H -1.422 0.600 0.142", "H -1.122 -1.265 3.284", "H -2.274 -0.892 1.393"], "saddle 1": ["O -1.112 -0.566 0.083", "Si 0.204 -1.172 1.026", "Si 0.126 -0.949 3.345", "Si 1.401 -2.951 0.102", "Si -1.649 -3.275 1.592", "O -1.767 2.040 0.275", "O 1.235 0.185 0.688", "O -1.340 2.732 -2.240", "O 0.443 2.647 1.048", "O -0.633 0.058 -2.574", "O 1.284 3.387 -1.419", "O 1.909 0.779 -1.947", "H -1.641 1.051 0.226", "H 1.006 0.117 3.921", "H -1.255 -0.642 3.810", "H 0.537 -2.238 3.968", "H 2.697 -2.573 -0.549", "H 0.608 -3.664 -0.939", "H 1.726 -3.931 1.176", "H -2.294 -3.433 2.951", "H -2.882 -3.028 0.733", "H -1.359 -4.719 1.247", "H -0.716 2.402 0.704", "H -0.449 3.113 -2.078", "H -1.892 -1.144 0.098", "H 1.542 0.302 -0.240", "H -1.731 2.345 -0.687", "H -1.151 1.814 -2.540", "H 0.824 1.709 1.025", "H 0.832 3.075 0.239", "H -0.933 -0.629 -3.187", "H -0.862 -0.258 -1.668", "H 1.910 4.072 -1.697", "H 1.674 2.521 -1.693", "H 1.071 0.443 -2.351", "H 2.636 0.378 -2.446"], "intermediate 1": ["O -0.931 -0.648 0.048", "Si 0.269 -1.235 1.153", "Si 0.185 -0.607 3.426", "Si 2.053 -2.577 0.394", "Si -1.070 -3.290 1.643", "O -2.174 1.853 0.102", "O 1.187 0.341 0.686", "O -1.617 2.376 -2.581", "O 0.209 2.645 0.666", "O -0.555 -0.139 -2.639", "O 0.876 3.308 -1.735", "O 1.993 0.786 -1.946", "H -1.843 0.925 0.110", "H 1.306 0.264 3.887", "H -1.070 0.170 3.650", "H 0.132 -1.779 4.345", "H 2.157 -3.852 1.160", "H 3.402 -1.938 0.419", "H 1.790 -2.953 -1.026", "H -2.444 -3.064 2.212", "H -1.323 -4.209 0.480", "H -0.387 -4.155 2.657", "H -0.786 2.447 0.533", "H -2.165 2.096 -0.852", "H -1.703 -1.232 -0.007", "H 2.028 0.392 1.165", "H -1.321 1.451 -2.767", "H -2.194 2.630 -3.318", "H 0.638 1.676 0.724", "H 0.512 3.003 -0.249", "H -0.862 -0.897 -3.158", "H -0.686 -0.387 -1.692", "H 0.002 3.141 -2.156", "H 1.381 2.475 -1.916", "H 1.227 0.392 -2.413", "H 1.784 0.592 -1.002"], "saddle 2": ["O 0.253 -0.533 -1.071", "Si -0.208 1.127 -0.943", "Si -2.394 1.688 -1.521", "Si 1.480 2.695 -1.310", "Si -0.004 0.962 -3.835", "O 1.970 0.725 2.191", "O -1.205 -2.324 0.299", "O 2.299 -1.455 0.545", "O -0.368 -1.629 3.834", "O -2.094 -0.489 1.996", "O -0.368 1.098 0.773", "O 0.553 -3.064 1.791", "H 0.403 -0.824 -1.985", "H -3.042 0.604 -2.310", "H -2.378 2.919 -2.359", "H -3.306 1.960 -0.363", "H 0.951 3.794 -2.164", "H 2.025 3.334 -0.068", "H 2.651 2.094 -2.008", "H -1.197 1.076 -4.760", "H 0.422 -0.471 -4.130", "H 1.037 1.713 -4.637", "H 2.598 1.437 1.995", "H 2.270 -0.039 1.648", "H -1.731 -1.716 0.896", "H -0.712 -1.695 -0.302", "H 3.096 -1.732 0.067", "H 1.657 -1.140 -0.137", "H 0.299 -2.590 2.637", "H -0.825 -2.128 4.528", "H -1.083 -1.188 3.315", "H -2.975 -0.098 2.091", "H -1.513 0.201 1.558", "H 0.463 1.000 1.299", "H -0.353 -2.747 1.021", "H 1.330 -2.564 1.417"], "intermediate 2": ["O -0.096 -1.511 -0.024", "Si 1.180 -0.920 0.865", "Si 0.657 -0.817 3.159", "Si 3.013 -2.286 0.313", "Si -2.854 -1.770 1.701", "O -2.461 1.206 0.089", "O 1.528 0.653 0.437", "O -1.720 1.300 -2.332", "O -0.248 2.678 0.766", "O -0.156 -0.754 -2.614", "O 0.074 3.090 -1.975", "O 1.928 1.022 -2.205", "H -2.380 0.298 0.477", "H -0.251 0.321 3.457", "H 0.029 -2.080 3.623", "H 1.915 -0.615 3.931", "H 2.763 -3.693 0.727", "H 4.252 -1.814 0.988", "H 3.246 -2.266 -1.157", "H -4.296 -1.929 1.243", "H -2.594 -3.207 2.122", "H -3.121 -1.180 3.076", "H -1.725 1.733 0.487", "H -2.083 1.203 -1.358", "H -1.014 -1.460 0.415", "H 1.783 0.816 -0.511", "H -1.174 0.463 -2.516", "H -0.001 3.151 -0.995", "H -0.099 3.230 1.548", "H 0.448 1.974 0.785", "H -0.327 -1.466 -3.250", "H -0.166 -1.163 -1.709", "H 0.866 2.526 -2.121", "H -1.026 2.065 -2.262", "H 1.324 0.324 -2.549", "H 2.787 0.879 -2.630"], "saddle 3": ["O 0.046 -1.724 -0.075", "Si 1.249 -1.042 0.805", "Si 0.667 -0.878 3.086", "Si 3.218 -2.281 0.441", "Si -2.664 -1.964 1.358", "O -2.545 1.600 0.306", "O 1.543 0.542 0.347", "O -1.834 1.371 -2.135", "O -0.085 2.641 0.819", "O -0.396 -0.742 -2.482", "O 0.065 3.073 -1.935", "O 1.794 0.935 -2.328", "H -2.708 0.774 0.799", "H -0.531 -0.022 3.303", "H 0.395 -2.221 3.665", "H 1.796 -0.277 3.850", "H 3.031 -3.707 0.826", "H 4.366 -1.745 1.225", "H 3.600 -2.246 -1.000", "H -3.799 -2.704 0.686", "H -2.690 -2.592 2.734", "H -3.368 -0.653 1.674", "H -1.692 1.965 0.653", "H -2.188 1.373 -1.165", "H -1.006 -1.819 0.461", "H 1.754 0.700 -0.609", "H -1.336 0.490 -2.286", "H 0.073 3.125 -0.951", "H 0.183 3.174 1.583", "H 0.550 1.882 0.769", "H -0.680 -1.426 -3.107", "H -0.249 -1.193 -1.595", "H 0.817 2.475 -2.149", "H -1.098 2.100 -2.132", "H 1.125 0.268 -2.606", "H 2.599 0.749 -2.836"], "the products' complex": ["O 0.313 -0.402 -0.873", "Si -0.230 1.160 -1.012", "Si 1.454 2.277 -2.220", "Si -2.376 1.254 -1.980", "Si -0.360 -2.123 -3.542", "O 1.641 1.492 2.158", "O -1.072 -1.962 0.784", "O 2.586 -0.677 0.658", "O 0.053 -0.030 3.877", "O -2.047 0.309 2.142", "O -0.427 1.831 0.498", "O 1.109 -2.220 2.488", "H 0.164 -0.805 -3.968", "H 2.749 2.201 -1.491", "H 1.099 3.711 -2.398", "H 1.635 1.670 -3.565", "H -3.292 0.293 -1.308", "H -2.944 2.622 -1.838", "H -2.322 0.921 -3.427", "H -1.585 -1.946 -2.728", "H 0.667 -2.858 -2.767", "H -0.704 -2.915 -4.752", "H 2.131 0.786 1.680", "H 1.163 1.013 2.872", "H -1.580 -1.271 1.263", "H -0.240 -1.032 -0.320", "H 3.418 -0.844 0.191", "H 1.885 -0.622 -0.033", "H 0.797 -1.512 3.093", "H -0.119 0.099 4.821", "H -0.809 0.103 3.414", "H -2.935 0.653 2.320", "H -1.606 0.969 1.557", "H 0.364 1.789 1.115", "H -0.326 -2.169 1.399", "H 1.743 -1.765 1.893"], "saddle 4": ["O -0.868 -0.615 0.105", "Si 0.531 -0.671 1.076", "Si 0.017 -0.471 3.359", "Si 1.847 -2.523 0.468", "Si -1.461 -3.493 1.685", "O -2.080 1.681 -0.293", "O 1.312 0.749 0.666", "O -1.524 1.994 -2.723", "O -0.121 3.054 0.687", "O -0.253 -0.461 -2.624", "O 0.720 3.418 -2.044", "O 2.002 0.924 -1.938", "H -1.719 0.756 -0.104", "H 0.666 0.747 3.928", "H -1.447 -0.342 3.580", "H 0.520 -1.642 4.119", "H 1.879 -3.543 1.547", "H 3.257 -2.104 0.207", "H 1.336 -3.154 -0.778", "H -1.168 -4.782 0.927", "H -0.975 -3.945 3.053", "H -2.951 -3.726 1.914", "H -1.416 2.306 0.164", "H -1.921 1.828 -1.328", "H -1.383 -1.429 0.357", "H 1.660 0.818 -0.264", "H -1.133 1.107 -2.901", "H -0.733 2.584 -2.606", "H 0.479 2.277 0.829", "H -0.152 3.542 1.524", "H -0.329 -1.282 -3.134", "H -0.539 -0.677 -1.708", "H 0.483 3.510 -1.099", "H 1.305 2.630 -2.060", "H 1.307 0.341 -2.330", "H 2.854 0.594 -2.260"]}, "run_times": ["search by a learned potential (OrbMol-v2) plus a model of solvation (36 atoms): 950 s on 32 vCPUs (AMD EPYC).", "convergence of saddles, with the descents to their ends, by B3LYP-D4 in C-PCM water, in PySCF, 8 runs (36 atoms): 789 to 1,827 s each on 16 vCPUs (AMD EPYC, Intel Xeon).", "relaxation of the lowest candidates by B3LYP-D4 in C-PCM water, in PySCF, 4 runs (36 atoms): 377 to 691 s each on 16 vCPUs (AMD EPYC).", "vibrations by B3LYP-D4 in C-PCM water, in PySCF, 8 runs (36 atoms): 1,009 to 1,637 s each on 32 vCPUs (AMD EPYC, Intel Xeon).", "def2-TZVPD single points in PySCF, in four functionals in SMD water, and in ωB97M-V also in C-PCM and a vacuum, 11 runs (36 atoms): 734 to 1,299 s each on 8 vCPUs (AMD EPYC, Intel Xeon).", "search by a learned potential (OrbMol-v2) plus a model of solvation, 3 runs (13 to 21 atoms): 21 to 900 s each on 16 vCPUs (AMD EPYC).", "relaxation of the lowest candidates by B3LYP-D4 in C-PCM water, in PySCF, 5 runs (3 to 21 atoms): 15 to 242 s each on 4 vCPUs (AMD EPYC).", "vibrations by B3LYP-D4 in C-PCM water, in PySCF, 2 runs (15 to 21 atoms): 125 to 243 s each on 16 vCPUs (AMD EPYC).", "search by a learned potential (OrbMol-v2) plus a model of solvation, 2 runs (3 to 5 atoms): 10 to 16 s each on 4 vCPUs (AMD EPYC).", "vibrations by B3LYP-D4 in C-PCM water, in PySCF, 3 runs (3 to 13 atoms): 7 to 368 s each on 4 vCPUs (AMD EPYC).", "def2-TZVPD single points in PySCF, in four functionals in SMD water, and in ωB97M-V also in C-PCM and a vacuum, 5 runs (3 to 21 atoms): 18 to 243 s each on 4 vCPUs (AMD EPYC)."]}